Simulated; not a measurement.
{"material": "amorphous Si₇₀Y₁₆B₁₄ oxide", "family": "silicate glasses and oxynitrides", "design": {"base": "Si", "second": "Y", "second_percent": 16, "third": "B", "third_percent": 14, "fourth": null, "fourth_percent": 0, "nitrogen": 0}, "nominal_atomic_percent": {"B": 4.91, "O": 64.91, "Si": 24.56, "Y": 5.61}, "method": "One cell of this glass, which learned potentials quenched from the melt and DFT then relaxed. One cell's values scatter about the glass's. Springs kept the hot anions from pairing. So fast a quench leaves more disorder than a real glass has, and the composition may really crystallise or unmix. VASP then calculated the cells in r²SCAN+rVV10 at one k-point, without spin. A cell counts as relaxed if no force is over 0.15 eV/Å. A learned potential proposes how the ions follow a strain or a field, and directions in which it slides are pinned. That can leave one cell's modulus a fifth too high. The moduli are Voigt's averages, an upper bound. Neighbours are counted within 1.32 times the cation's usual distance to its three nearest anions, and their means are over the cations. The mean bond length averages each kind of bond's median. The formation energy is from the elements' crystals and molecules, whose runs had their own cutoff and k-meshes, with no correction. The electrons' responses are plain r²SCAN's. The spectrum is of independent electrons on a finer mesh, with the empty bands raised by HSE06's shift. Tauc's line is fitted where α is 30,000 to 200,000 per cm, and no gap is given where it ends well below the cells' lowest transitions. The index is at 633 nm, from ε∞ in a finite field, with that spectrum's dispersion.", "check_against_measurements": {"summary": "Against measurements on dense films and bulk glasses of oxides and oxynitrides, this method's mean error, and its root-mean-square error in a change, were: density 1% low and 5% (45 cases); Young's modulus 18% low and 21% (29 cases); index 1% high and 3% (34 cases); dielectric constant κ 3% low and 37% (76 cases); Tauc gap 13% low and 23% (31 cases, and 1 with no value). Over amorphous materials of all sorts, they were 1% high and 2% for 50 bond lengths, and 1% high and 13% for 53 coordination numbers. No formation energy or thermal conductivity was compared.", "properties": {"density": {"bar": "met", "least_change_taken_as_resolved": "12%"}, "Young's modulus": {"bar": "missed, with an error in a change of 21% (23% among films), against a bar of 11% and 64% for predicting no change", "least_change_taken_as_resolved": "26%"}, "refractive index": {"bar": "missed, with an error in a change of 4.1% among films, against a bar of 3.5% and 19% for predicting no change", "least_change_taken_as_resolved": "7%"}, "dielectric constant κ": {"bar": "missed, with an error in a change of 37% (45% among films), against a bar of 15% and 90% for predicting no change", "least_change_taken_as_resolved": "45%"}, "Tauc gap": {"bar": "missed, with an error in a change of 23%, against a bar of 9% and 39% for predicting no change", "least_change_taken_as_resolved": "26%"}, "mean bond length": {"bar": "missed, with an error in a change of 2.7% among films, against a bar of 2% and 22% for predicting no change", "least_change_taken_as_resolved": "4%"}, "mean coordination number": {"bar": "missed, with an error in a change of 13% (15% among films), against a bar of 10% and 69% for predicting no change", "least_change_taken_as_resolved": "17%"}}}, "atoms_in_the_cell": {"B": 5, "O": 63, "Si": 24, "Y": 5}, "density_g_per_cm3": 2.648, "youngs_modulus_gpa": 58.254, "mean_coordination": 4.059, "mean_bond_length_angstrom": 1.723, "formation_energy_ev_per_atom": -3.029, "static_dielectric_constant": 5.373, "refractive_index": 1.546, "tauc_gap_ev": 6.923, "bulk_modulus_gpa": 34.412, "shear_modulus_gpa": 23.916, "electronic_dielectric_constant": 2.359, "hse06_gap_between_levels_at_gamma_ev": 6.252, "failures": [], "structure_from_the_learned_potential": {"cubic_cell_side_angstrom": 11.131, "positions_angstrom": {"B": [[5.626, 8.187, 8.564], [3.503, 2.016, 9.646], [6.835, 4.745, 3.369], [0.948, 0.812, 7.693], [4.199, 9.92, 8.516]], "O": [[2.08, 3.787, 6.308], [4.624, 2.431, 10.295], [2.957, 3.764, 1.187], [0.756, 2.161, 7.996], [4.018, 8.49, 0.499], [10.913, 6.288, 10.638], [11.022, 9.072, 5.223], [8.894, 3.95, 6.581], [5.447, 9.487, 8.95], [1.443, 7.262, 6.622], [8.018, 8.794, 6.968], [4.704, 5.26, 8.4], [5.637, 5.089, 3.92], [5.885, 0.408, 3.075], [3.415, 2.398, 8.247], [8.649, 5.047, 0.164], [3.11, 9.55, 9.245], [8.157, 0.026, 1.746], [2.746, 6.979, 9.9], [9.065, 6.383, 7.625], [7.052, 2.915, 0.173], [10.477, 10.114, 0.857], [6.04, 8.956, 5.294], [7.286, 4.729, 8.576], [1.186, 1.988, 1.631], [1.89, 4.475, 8.829], [6.981, 0.071, 6.307], [6.369, 7.243, 9.146], [2.52, 1.319, 10.203], [7.868, 4.397, 4.16], [4.078, 10.716, 7.383], [2.484, 3.015, 3.762], [1.498, 9.035, 11.124], [9.845, 4.358, 9.037], [3.573, 1.264, 2.331], [6.819, 6.616, 6.237], [10.288, 0.61, 3.107], [6.033, 5.286, 10.761], [6.511, 2.957, 5.963], [10.133, 1.398, 0.558], [6.679, 1.449, 9.077], [4.341, 6.863, 5.214], [4.8, 7.85, 7.449], [6.935, 4.79, 2.026], [2.517, 9.381, 5.594], [11.072, 3.858, 0.174], [9.962, 8.27, 2.865], [8.519, 9.749, 4.591], [0.442, 11.004, 8.486], [3.156, 5.613, 3.278], [4.994, 7.381, 2.684], [3.876, 0.401, 4.916], [9.139, 7.251, 5.131], [0.857, 5.0, 4.253], [1.155, 6.244, 1.788], [0.193, 2.485, 4.849], [10.106, 3.116, 2.593], [6.219, 9.4, 1.6], [1.554, 7.576, 3.97], [3.913, 9.834, 2.811], [1.769, 0.592, 6.58], [5.986, 0.565, 0.393], [8.759, 2.087, 4.732]], "Si": [[6.128, 1.828, 10.511], [4.289, 0.209, 3.328], [8.316, 7.256, 6.511], [9.683, 8.609, 4.387], [2.87, 8.478, 10.499], [5.549, 7.593, 5.996], [6.043, 5.595, 9.157], [10.102, 2.052, 3.873], [1.301, 8.292, 5.423], [7.411, 9.798, 5.786], [6.579, 10.978, 1.699], [10.891, 2.66, 1.263], [10.048, 4.949, 10.521], [8.759, 4.814, 7.924], [9.729, 0.154, 1.636], [2.99, 10.807, 6.096], [2.634, 2.577, 2.196], [7.15, 4.49, 0.484], [1.398, 3.568, 4.813], [7.933, 3.338, 5.402], [4.767, 8.77, 1.906], [4.547, 6.228, 3.711], [1.621, 6.105, 3.329], [1.995, 3.184, 7.851]], "Y": [[10.974, 7.93, 1.072], [5.736, 1.475, 7.198], [1.953, 5.152, 11.051], [0.87, 0.011, 10.54], [2.894, 6.211, 7.762]]}}, "structure_relaxed_by_dft": {"cubic_cell_side_angstrom": 11.099, "positions_angstrom": {"B": [[5.603, 8.154, 8.552], [3.445, 2.004, 9.645], [6.831, 4.749, 3.359], [0.93, 0.804, 7.603], [4.182, 9.907, 8.521]], "O": [[2.052, 3.81, 6.315], [4.577, 2.391, 10.292], [3.003, 3.78, 1.204], [0.715, 2.145, 7.949], [4.017, 8.438, 0.516], [10.9, 6.262, 10.565], [10.982, 9.076, 5.215], [8.886, 3.925, 6.549], [5.427, 9.45, 8.942], [1.421, 7.245, 6.614], [7.974, 8.78, 6.958], [4.69, 5.211, 8.355], [5.611, 5.047, 3.901], [5.909, 0.399, 3.072], [3.372, 2.377, 8.237], [8.638, 5.008, 0.13], [3.101, 9.566, 9.279], [8.154, 0.06, 1.712], [2.776, 6.955, 9.847], [9.027, 6.364, 7.613], [7.008, 2.894, 0.207], [10.438, 10.061, 0.81], [5.986, 8.951, 5.302], [7.276, 4.691, 8.55], [1.208, 2.042, 1.712], [1.871, 4.45, 8.841], [6.935, 0.097, 6.311], [6.355, 7.201, 9.111], [2.431, 1.343, 10.199], [7.865, 4.4, 4.15], [4.049, 10.7, 7.389], [2.536, 3.041, 3.802], [1.478, 8.957, 0.007], [9.845, 4.312, 8.986], [3.596, 1.283, 2.348], [6.783, 6.606, 6.218], [10.286, 0.588, 3.087], [6.01, 5.258, 10.727], [6.482, 2.97, 5.928], [10.169, 1.382, 0.537], [6.641, 1.453, 9.051], [4.305, 6.826, 5.208], [4.756, 7.825, 7.444], [6.95, 4.833, 2.018], [2.517, 9.358, 5.591], [11.068, 3.846, 0.171], [9.918, 8.265, 2.853], [8.469, 9.737, 4.582], [0.457, 10.918, 8.362], [3.133, 5.614, 3.247], [5.011, 7.353, 2.7], [3.912, 0.398, 4.913], [9.115, 7.246, 5.125], [0.841, 4.994, 4.238], [1.119, 6.226, 1.776], [0.2, 2.478, 4.818], [10.046, 3.096, 2.568], [6.241, 9.353, 1.6], [1.542, 7.572, 3.964], [3.926, 9.81, 2.799], [1.78, 0.641, 6.496], [5.954, 0.534, 0.385], [8.727, 2.062, 4.706]], "Si": [[6.093, 1.814, 10.493], [4.311, 0.215, 3.323], [8.283, 7.243, 6.498], [9.645, 8.609, 4.377], [2.868, 8.438, 10.486], [5.503, 7.575, 5.989], [6.026, 5.554, 9.122], [10.073, 2.034, 3.849], [1.288, 8.284, 5.419], [7.365, 9.794, 5.782], [6.584, 10.938, 1.687], [10.889, 2.656, 1.264], [10.044, 4.915, 10.466], [8.747, 4.785, 7.893], [9.728, 0.146, 1.609], [2.996, 10.787, 6.075], [2.669, 2.606, 2.229], [7.137, 4.475, 0.486], [1.397, 3.57, 4.809], [7.917, 3.323, 5.374], [4.782, 8.733, 1.91], [4.529, 6.195, 3.704], [1.597, 6.105, 3.315], [1.957, 3.171, 7.846]], "Y": [[10.878, 7.886, 1.039], [5.689, 1.518, 7.18], [1.983, 5.151, 11.033], [0.845, 11.035, 10.423], [2.875, 6.163, 7.711]]}}, "run_times": ["melt and quench on the learned potential PET-MAD-S 1.6 (with VASP's single points, to correct its pressure), 6 runs (97 to 102 atoms): 3,783 to 6,191 s each on 4 vCPUs (AMD EPYC, Intel Xeon).", "r²SCAN+rVV10 relaxation in VASP, 6 runs (97 to 102 atoms): 271 to 690 s each on 16 vCPUs (AMD EPYC, Intel Xeon).", "r²SCAN response to a field in VASP, 4 runs (97 atoms): 987 to 2,515 s each on 16 vCPUs (AMD EPYC).", "r²SCAN response to a field in VASP (again, by damped steps, as the Born charges had missed their sum rule) (97 atoms): 1,613 s on 16 vCPUs (AMD EPYC).", "r²SCAN+rVV10 force constants in VASP, 4 runs (97 atoms): 412 to 687 s each on 16 vCPUs (AMD EPYC, Intel Xeon).", "r²SCAN+rVV10 elastic constants in VASP, 6 runs (97 to 102 atoms): 749 to 1,209 s each on 16 vCPUs (AMD EPYC, Intel Xeon).", "HSE06 levels in VASP, 4 runs (97 atoms): 142 to 233 s each on 16 vCPUs (AMD EPYC, Intel Xeon).", "r²SCAN optical spectrum in VASP, 4 runs (97 atoms): 395 to 495 s each on 16 vCPUs (AMD EPYC, Intel Xeon)."]}